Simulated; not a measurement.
{"formula": "LiNiPO4", "space_group": "Pnma", "property": "relaxed structure and ground state", "method": {"name": "PBE0", "program": "dft", "in_general": "The crystal is relaxed with density functional theory in a plane-wave PAW code, using PBE0, a hybrid functional with a quarter of exact exchange, with spin. DFT starts from a learned potential's guess (PET-MAD or PET-OMat) where that lies near the starting structure, and from the starting structure too where the guess goes far. A few collinear magnetic orders are tried wherever a moment survives, and the relaxation keeps the starting symmetry unless such an order lowers it. All this is at 0 K, for perfectly ordered crystals, without zero-point energy, spin–orbit coupling, a Hubbard U or long-range dispersion forces. Here r²SCAN relaxes each crystal first and searches its magnetic orders. PBE0 then relaxes it again on a coarser k-mesh, and its energy is corrected to the usual mesh by the change that r²SCAN shows between the two. In HSE06, where we tested it, that leaves an error of about 2 meV per atom in an insulator, and up to 20 in a metal. Where both functionals give a crystal no moments and a gap of over 0.15 eV, and r²SCAN shows that the coarser mesh displaces its structure, that is corrected in the same way.", "caveats": ["Elemental Ni's magnetic order and energy are in doubt, since its d orbitals have several states. In our tests in HSE06, a ferromagnet of lower symmetry lay 0.05 eV per atom below the cubic one that was compared."]}, "notes": ["Elemental Ni's magnetic order and energy are in doubt, since its d orbitals have several states. In our tests in HSE06, a ferromagnet of lower symmetry lay 0.05 eV per atom below the cubic one that was compared."], "values": {"volume_Å3_per_atom": 9.83, "density_g_per_cm3": 3.88, "formation_energy_eV_per_atom": -2.229, "band_gap_eV": 6.31, "least_direct_gap_eV": 6.43, "magnetic_order": "antiferromagnetic", "net_spin_moment_μB_per_formula_unit": 0.0, "largest_atomic_spin_moment_μB": 1.74}, "structure": {"cell": {"a": 10.049, "b": 5.858, "c": 4.675}, "sites": [["Li", "4a", 0, 0, 0], ["Ni", "4c", 0.225, 0.25, 0.4844], ["P", "4c", 0.4059, 0.25, 0.9178], ["O", "4c", 0.0486, 0.25, 0.7011], ["O", "4c", 0.4007, 0.25, 0.2426], ["O", "8d", 0.1654, 0.5423, 0.2772]], "relaxed_in": "PBE0", "starting_structure": "a measured one from the Crystallography Open Database", "before_relaxation": {"space_group": "Pnma", "cell": {"a": 10.032, "b": 5.854, "c": 4.677}, "sites": [["Li", "4a", 0, 0, 0], ["Ni", "4c", 0.2244, 0.25, 0.4825], ["P", "4c", 0.4057, 0.25, 0.9167], ["O", "4c", 0.0508, 0.25, 0.6978], ["O", "4c", 0.3992, 0.25, 0.2427], ["O", "8d", 0.1668, 0.5439, 0.2783]]}}, "measured": ["Measured at an unlisted temperature: a = 10.032 Å, b = 5.854 Å and c = 4.677 Å (Abrahams and Easson, Acta Crystallographica C, 1993; COD 2001689). The relaxed volume is 0.2% larger. In the measured cell, the relaxed fractional coordinates put every atom within 0.03 Å of its measured place."], "notes_on_the_results": {"notes": ["Relaxed LiNiPO₄: space group Pnma, 28 atoms in the primitive cell, 9.83 Å³ per atom, 3.88 g/cm³", "Neighbours: Li has 6 O (2 at 2.08, 2 at 2.12 and 2 at 2.14 Å) [LiO₆ octahedron, angles 72 to 108°]. Ni has 6 O at 2.04 to 2.14 Å [NiO₆ octahedron, angles 69 to 113°]. P has 4 O (1 at 1.52, 1 at 1.54 and 2 at 1.56 Å). O1 has 1 P at 1.54 Å, 1 Ni at 2.04 Å and 2 Li at 2.08 Å. O2 has 1 P at 1.52 Å, 1 Ni at 2.10 Å and 2 Li at 2.14 Å. O3 has 1 P at 1.56 Å, 2 Ni at 2.06 and 2.14 Å and 1 Li at 2.12 Å. The shortest Li–Li distance is 2.93 Å, Li–Ni 3.13 Å and Ni–Ni 3.78 Å.", "Formation energy: −2.229 eV per atom, from bcc Li (space group Im-3m), fcc Ni (space group Fm-3m, antiferromagnetic in the lowest state that our search found in PBE0, unlike the real metal), black P (space group Cmce; measured enthalpies usually start from red P or else from white P, which lies higher) and O₂ molecules.", "Magnetism: antiferromagnetic, with no net moment. Spins are opposed in all of the Ni–Ni pairs at 3.78 Å and in none at 4.68 Å. The spins form alternating (010) layers, 2.9 Å apart. The moments within atomic spheres, whose radii are about 0.4 of each atom's shortest bond and so grow with it, are Ni ±1.74 μB. r²SCAN searched the magnetic orders from 15 collinear starts, and its best with opposed spins was then relaxed in PBE0, as were parallel spins. In PBE0 it lies 6.7 meV per Ni below them. In r²SCAN itself, the best order with opposed spins lies 13.4 meV per Ni below parallel spins.", "r²SCAN had relaxed the crystal to 9.75 Å³ per atom.", "Band gap (PBE0): 6.31 eV, indirect, from a point near k = (0, 0, 0.4) to the zone-boundary point k = (0, 0.5, 0.5). The least direct gap is 6.43 eV, at a point near k = (0, 0.33, 0.4). On this structure r²SCAN's gap is 2.95 eV, from Γ to the zone-boundary point k = (0, 0.5, 0.5), and its least direct gap is 3.01 eV. Here k is in the reciprocal axes of the conventional cell."]}, "run_times": {"this_calculation": ["The learned potential PET-OMat, first guess at the structure, which DFT may not use (28 atoms): 10 s on 4 vCPUs (AMD EPYC).", "r²SCAN single point, 13 runs (28 atoms): from 7 s (24 k-points, light settings) to 22 s (36 k-points, spin-polarised) on 4 vCPUs, summing to 3.1 min.", "r²SCAN single point, 13 runs (spin-polarised): from 7 s (56 atoms, 15 k-points, light settings) to 19 s (28 atoms, 144 k-points) on 16 vCPUs, summing to 2.5 min.", "r²SCAN relaxation (28 atoms, 36 k-points, spin-polarised, 6 steps): 12 s on 16 vCPUs (Intel Xeon).", "PBE0 single point, 2 runs (28 atoms, 24 k-points, spin-polarised): 34 to 52 s each on 16 vCPUs (AMD EPYC).", "PBEsol+U single point, 2 runs (28 atoms, 12 k-points, spin-polarised): 10 to 13 s each on 4 vCPUs (AMD EPYC).", "PBE0 single point, 2 runs (28 atoms, 24 k-points, spin-polarised): 2.7 to 4.4 min each on 16 vCPUs.", "PBE0 relaxation, 2 runs (28 atoms, 24 k-points, spin-polarised, 6 steps): 86 s to 3.0 min each on 16 vCPUs (AMD EPYC).", "r²SCAN single point with band energies, 3 runs (28 atoms, 144 k-points, spin-polarised): from 19 s (bands at 10 k-points) to 57 s (bands at 72 k-points) on 16 vCPUs, summing to 1.8 min.", "PBE0 single point with band energies (28 atoms, 30 k-points, bands at 2 k-points, spin-polarised): 58 s on 16 vCPUs (AMD EPYC).", "Together these used 5.2 vCPU-hours."]}}